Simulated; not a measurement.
{"formula": "SnGeO4", "space_group": "I4_1md", "property": "point defect", "of": {"defect": "interstitial Ge"}, "method": {"name": "r²SCAN supercell at one k-point, searched from several starting structures in PBEsol, relaxed in VASP, given its energies by single points in our DFT code, corrected for its size, and set against HSE06's band edges", "program": "VASP 6.6.1 for the supercells' structures, with our DFT code for their energies, our DFT code for the band edges and the permittivity, and pydefect 0.10.1 for the correction", "known_error": "This sort of defect wasn't checked systematically, but donors' levels deeper than 0.1 eV were 0.4 eV from measured ones on average, and anion vacancies' 0.6 eV; formation energies were 0.5 eV off for Schottky and Frenkel pairs, nearly all in halides, and a like calculation of neutral oxygen vacancies was 0.8 eV off. All those tests but the oxygen vacancies' had VASP's energies for the supercells, and not our DFT code's. The cells weren't relaxed again in our DFT code, which would usually change the energies only slightly. A capture's relaxation and emission peak are more sensitive to that."}, "notes": ["Charges from +4 to 0 were calculated, in a supercell of 96 atoms whose images lie 11.0 Å apart. There, at one mean-value k-point, away from Γ, VASP relaxed 19 defect structures with PBEsol, and then, with r²SCAN, the best at each charge that the defect held. A relaxation stops, often at its first step in the second functional, once it is predicted to gain under 4 meV more in the first or 8 meV in the second, and that gain is counted. One that runs out of steps may have up to 50 meV left. The size correction (after Kumagai and Oba) uses a static permittivity of 10.1 to 17.8 by axis.", "The remaining notes are on the crystal's structure and ground state.", "The gap of an oxide of Zn, Cd, In or tetravalent Sn in r²SCAN is often half the real one."], "caution": "Some of these results are doubtful; see the notes after them.", "structure": {"cell": {"a": 6.506, "c": 6.074}, "sites": [["Sn", "4a", 0, 0, 0], ["Ge", "4a", 0, 0, 0.497], ["O", "8b", 0, 0.1902, 0.2671], ["O", "8b", 0, 0.1944, 0.7327]], "relaxed_in": "r²SCAN", "starting_structure": "a calculated one from the Alexandria database"}, "values": {"host_band_gap_eV": 3.06, "stable_charges": [4, 2, 1, 0], "further_charges_may_be_stable": true, "transition_levels": [{"charges": "+4/+2", "above_valence_band_eV": 2.03, "below_conduction_band_eV": 1.03}, {"charges": "+2/+1", "above_valence_band_eV": null, "below_conduction_band_eV": null}, {"charges": "+1/0", "above_valence_band_eV": 3.04, "below_conduction_band_eV": 0.01, "kind": "shallow donor"}], "formation_energy_with_fermi_level_at_valence_band_top_eV": {"+4": -6.5, "+3": -4.23, "+2": -2.44, "+1": null, "0": null}, "formation_energy_with_fermi_level_in_mid_gap_eV": -0.38, "growth_for_these_energies": {"favours_the_defect": "most", "chemical_potentials_from_elements_at_0_K_eV": {"Ge": 0.0}, "in_equilibrium_with": ["the phases into which the crystal would decompose, in its place", "elemental Ge"]}, "opposite_growth": {"chemical_potentials_from_elements_at_0_K_eV": {"Ge": -3.25}, "in_equilibrium_with": ["the phases into which the crystal would decompose, in its place", "O₂ gas at 1000 K and 1 bar", "solid GeO₂ from the Materials Project"], "adds_to_formation_energy_eV": 3.25}, "capture_of_a_carrier": {"charge_before": 2, "captures": "hole", "zero_phonon_line_eV": 1.79, "relaxation_energy_eV": null, "mean_phonon_energy_meV": null, "huang_rhys_factor": null, "classical_barrier_to_nonradiative_capture_eV": null, "emission_peak_if_radiative_eV": null, "emission_width_at_300_K_eV": null}}, "ground_state": {"method": "r²SCAN", "program": "our DFT code", "energy_above_hull_meV_per_atom": 50, "magnetic_order": "none"}, "notes_on_the_results": {"notes": ["Aligned by the mean electrostatic potential, HSE06's valence-band top lies 0.91 eV below r²SCAN's, and its conduction-band bottom 0.25 eV above r²SCAN's, whose gap is 1.90 eV with the supercell's settings. These values leave out spin–orbit coupling, which hardly changes the ground state's gap. Unless it is said below, a deep level stays put while those edges move, so its depth changes by that edge's shift.", "The formation energies and levels are from single points in our DFT code with r²SCAN, at the same k-point, on the structures that VASP relaxed: the perfect cell's and the defect's at charges of +4, +3, +2 and 0, and also as the trapped electron distorts it. The elements' energies are our DFT code's too, as the chemical potentials are. The structures, the spins, the orbitals that decide which states count, the band masses and the relaxation that follows a capture are VASP's. So are r²SCAN's own gap and band edges above.", "The level (+4/+2) takes more than one electron at once (negative U), and there the charge +3 lies 0.24 eV higher. The level (+1/0) is shallow: no deeper state of its electron was found by a search that began in PBEsol, and a hydrogen-like model with a calculated band mass of 0.24 free-electron masses binds it by roughly 0.015 eV.", "At a charge of +2, it has 4 O at 1.82 to 2.01 Å, and one Ge atom has moved 1.1 Å away from it. At a charge of +4, it has 6 O at 1.81 to 1.97 Å.", "These energies put the crystal 50 meV per atom above its competing phases of other formulas, so it is taken as level with them, which narrows the chemical potentials' range or fixes them.", "At a charge of +2 the defect can capture a hole from the valence-band top, which frees 1.79 eV. The energy that the atoms then give to phonons is too sensitive to the small forces that were left on the initial structure, so it isn't given, and nor is what follows from it. Any error in HSE06's gap passes into these energies. This capture is at the level (+3/+2), 1.79 eV above the valence-band top and 1.27 eV below the conduction-band bottom. That isn't among the levels above, since the state at a charge of +3 misses being stable by 0.24 eV where it comes nearest. In that state, with one unpaired electron and 84% of the atoms' spin on two Ge and six O, it has 4 O at 1.77 to 1.91 Å, and one Ge atom has moved 1.3 Å away from it.", "No run was made at a negative charge, since the search stops where PBEsol shows no level of the defect's own for more electrons, so such a state isn't ruled out.", "O₂ is taken as no richer than at 1000 K and 1 bar, and all else is at 0 K. With the Fermi level near enough to the valence-band top its energy is below zero, so it would form until it had pushed the Fermi level back.", "The size correction reaches 2.6 eV, so the energy at a charge of +4 and +3 is less sure. Each charge's spin was chosen at a k-point that splits degenerate levels, and in PBEsol unless another came close there, so a higher one may be the true one. Only its likeliest places were calculated, so a lower one may have been missed. Only the nearest neighbours are listed, so longer bonds may be left out. HSE06 often makes so wide a gap too narrow, by a few tenths of an eV or, in the widest, by over 2 eV, so levels may lie further from one edge or both than is given, and one just inside the true gap may be missed. The edges' error also passes into the formation energies of charged states, and of those with a shallow or localised carrier.", "At some charges this defect may be lower with a carrier that traps itself beside it, since such a trap wasn't sought at every charge. So the values that this is likeliest to change aren't given, and the others are for the structures that were found."]}, "run_times": {"this_property": ["Our DFT code, r²SCAN single point (12 atoms, 4×4×4 k-mesh): 8 s on 4 vCPUs (AMD EPYC).", "Our DFT code, HSE06 single point (12 atoms, 4×4×4 k-mesh): 16 s on 16 vCPUs (AMD EPYC).", "Our DFT code, r²SCAN single point with band energies (12 atoms, 192 k-points, bands at 4 k-points): 11 s on 4 vCPUs (AMD EPYC).", "Our DFT code, r²SCAN DFPT Γ-point phonons, permittivity and Born charges with their ground state (12 atoms, 5×5×5 k-mesh, further k-points of its own for the field's response): 35 s on 16 vCPUs (AMD EPYC).", "pydefect, finite-size charge corrections, 26 runs: 2 to 4 s each on 4 vCPUs, summing to 59 s.", "Our DFT code, r²SCAN single point, 6 runs (1 k-point): from 27 s (97 atoms, charged cell) to 57 s (97 atoms, spin-polarised, charged cell) on 4 vCPUs (Intel Xeon), summing to 3.9 min.", "Our DFT code, r²SCAN single point with band energies (12 atoms, 192 k-points, bands at 18 k-points): 47 s on 4 vCPUs (Intel Xeon).", "Its runs, timed or not, include those on the perfect crystal, and any on an element, but not those behind its hull of competing phases."]}}